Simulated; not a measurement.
{"material": "amorphous Si₆₁H₃₉ at 1.882 g/cm³", "family": "covalent amorphous films", "design": {"base": "Si", "second": "H", "second_percent": 39, "third": null, "third_percent": 0, "fourth": null, "fourth_percent": 0, "packing": 89}, "nominal_atomic_percent": {"H": 39.0, "Si": 61.0}, "method": "One cell of this glass, which learned potentials quenched from the melt and DFT then relaxed. One cell's values scatter about the glass's. Springs hindered gas molecules from forming while it was hot, and where there is Si they also hinder any O from bonding to C or H. The density is an input. So fast a quench leaves far more dangling bonds than a real film has, and the composition may really crystallise or unmix. VASP then calculated the cells in r²SCAN+rVV10 at one k-point, without spin. A cell counts as relaxed if no force is over 0.15 eV/Å. A learned potential proposes how the ions follow a strain or a field, and directions in which it slides are pinned. That can leave one cell's modulus a fifth too high. The moduli are Voigt's averages, an upper bound. Neighbours are counted within 0.4 Å of the sum of their covalent radii but not across four-membered rings, and their means are over the atoms other than hydrogen. The mean bond length averages each kind of bond's median, and leaves out bonds to hydrogen. The formation energy is from the elements' crystals and molecules, whose runs had their own cutoff and k-meshes, with no correction. The electrons' responses are plain r²SCAN's. The spectrum is of independent electrons on a finer mesh, with the empty bands raised by HSE06's shift. The index is at 633 nm, from ε∞ in a finite field, with that spectrum's dispersion. A defect's absorption can pull a cell's index below √ε∞.", "check_against_measurements": {"summary": "Against measurements on deposited films, at their measured densities, this method's mean error, and its root-mean-square error in a change, were: Young's modulus 15% high and 31% (9 cases, and 4 with no value); index 31% high and 76% (10 cases, and 7 with no value); dielectric constant κ 4% low and 23% (13 cases, and 1 with no value). Over amorphous materials of all sorts, they were 1% high and 2% for 50 bond lengths, and 1% high and 13% for 53 coordination numbers. The index did no better than predicting no change. No formation energy or thermal conductivity was compared.", "properties": {"Young's modulus": {"bar": "missed, with an error in a change of 31%, against a bar of 22% and 143% for predicting no change", "least_change_taken_as_resolved": "37%"}, "dielectric constant κ": {"bar": "missed, with an error in a change of 23%, against a bar of 15% and 40% for predicting no change", "least_change_taken_as_resolved": "27%"}, "mean bond length": {"bar": "missed, with an error in a change of 2.7% among films, against a bar of 2% and 22% for predicting no change", "least_change_taken_as_resolved": "4%"}, "mean coordination number": {"bar": "missed, with an error in a change of 13% (15% among films), against a bar of 10% and 69% for predicting no change", "least_change_taken_as_resolved": "17%"}}, "failed": {"refractive index": "an error in a change of 76%, against a bar of 3.5% and 18% for predicting no change"}}, "atoms_in_the_cell": {"H": 54, "Si": 85}, "density_g_per_cm3": 1.882, "youngs_modulus_gpa": 61.469, "mean_coordination": 4.012, "mean_bond_length_angstrom": 2.35, "formation_energy_ev_per_atom": 0.178, "pressure_gpa": 0.537, "bulk_modulus_gpa": 42.668, "shear_modulus_gpa": 24.395, "failures": [], "structure_from_the_learned_potential": {"cubic_cell_side_angstrom": 12.915, "positions_angstrom": {"H": [[7.094, 5.746, 10.637], [8.217, 0.238, 4.707], [4.073, 9.698, 6.183], [9.22, 12.291, 8.72], [9.33, 5.269, 11.688], [11.005, 7.314, 0.176], [3.37, 9.147, 8.194], [6.428, 7.204, 5.795], [4.02, 8.743, 4.651], [11.688, 1.294, 12.376], [10.8, 7.469, 3.981], [10.075, 0.908, 7.119], [7.817, 8.451, 2.393], [7.029, 9.664, 5.443], [12.072, 9.585, 2.85], [10.352, 12.717, 1.021], [7.105, 2.203, 11.281], [8.679, 8.1, 7.455], [11.44, 9.79, 0.246], [8.993, 9.947, 9.018], [3.212, 1.763, 3.468], [4.61, 7.699, 6.834], [8.453, 4.611, 5.094], [10.653, 2.154, 5.275], [0.636, 7.248, 3.093], [7.088, 4.327, 12.273], [2.685, 8.026, 2.972], [1.706, 0.911, 4.794], [7.872, 3.933, 9.144], [11.561, 10.066, 6.172], [6.887, 11.527, 10.267], [7.827, 11.289, 3.84], [9.755, 6.576, 6.128], [8.926, 10.946, 1.656], [12.093, 6.152, 6.26], [9.263, 9.961, 5.841], [1.965, 0.972, 2.468], [10.613, 4.329, 5.768], [10.386, 10.987, 10.725], [7.637, 11.786, 6.29], [7.661, 0.841, 9.652], [8.924, 2.501, 4.5], [8.866, 1.818, 0.496], [6.393, 12.302, 8.258], [12.786, 7.805, 4.989], [9.106, 8.858, 11.428], [10.22, 8.953, 1.684], [6.846, 5.049, 1.297], [8.434, 0.354, 2.291], [9.373, 5.962, 9.3], [7.362, 12.816, 0.536], [10.622, 8.512, 8.444], [9.366, 2.231, 9.473], [8.306, 5.022, 7.069]], "Si": [[9.447, 3.083, 1.027], [0.841, 6.004, 2.307], [4.189, 5.664, 4.416], [11.476, 1.393, 4.31], [10.298, 4.169, 11.985], [6.433, 8.628, 2.931], [1.047, 8.511, 5.545], [6.429, 9.918, 12.758], [7.324, 4.193, 7.794], [2.556, 4.595, 3.036], [5.176, 2.299, 0.898], [3.351, 0.409, 11.483], [4.539, 7.238, 12.197], [6.76, 2.144, 6.809], [10.764, 5.577, 6.545], [10.314, 12.495, 7.743], [11.872, 8.61, 9.238], [3.009, 7.666, 4.567], [8.018, 9.199, 8.199], [3.008, 5.495, 12.459], [1.602, 4.569, 6.869], [12.506, 10.979, 3.177], [4.486, 2.246, 6.291], [9.884, 7.627, 1.115], [6.493, 11.005, 3.251], [12.45, 5.13, 11.779], [0.861, 4.057, 4.642], [4.465, 1.511, 9.684], [3.168, 3.564, 0.968], [4.481, 1.46, 4.158], [3.893, 4.471, 6.429], [2.429, 12.627, 1.819], [12.579, 1.934, 9.414], [12.349, 6.345, 9.782], [1.779, 2.009, 12.635], [1.136, 10.779, 4.921], [9.47, 12.242, 2.119], [5.252, 5.105, 8.22], [2.615, 4.606, 10.354], [0.622, 1.804, 5.29], [12.662, 10.387, 12.563], [3.084, 1.243, 7.868], [8.246, 5.514, 3.945], [3.029, 8.924, 11.182], [10.249, 6.367, 3.14], [4.741, 3.756, 10.075], [2.908, 11.081, 3.437], [6.317, 6.777, 4.374], [6.349, 11.85, 1.042], [6.198, 3.22, 11.875], [11.42, 2.602, 2.259], [4.989, 8.59, 1.103], [0.285, 12.04, 1.178], [6.516, 0.786, 8.717], [3.556, 11.188, 10.397], [12.026, 4.714, 3.103], [12.627, 1.31, 0.63], [2.901, 9.261, 1.88], [1.542, 5.975, 8.781], [4.718, 7.37, 8.283], [4.395, 0.131, 0.599], [11.818, 10.708, 10.399], [6.669, 7.05, 11.202], [1.436, 8.814, 12.887], [4.776, 12.007, 4.437], [6.271, 8.55, 9.495], [5.812, 10.551, 10.61], [0.727, 9.06, 7.805], [3.122, 11.827, 8.095], [0.846, 3.28, 10.981], [12.386, 12.456, 8.855], [1.021, 2.362, 7.549], [6.935, 10.529, 6.653], [10.365, 10.939, 5.99], [8.178, 8.309, 12.472], [0.992, 11.335, 7.327], [2.54, 8.15, 9.023], [10.567, 5.217, 8.805], [6.277, 2.395, 2.985], [10.732, 12.129, 4.034], [7.625, 4.167, 2.214], [10.532, 3.087, 9.82], [4.664, 11.001, 6.561], [7.743, 1.64, 4.685], [0.985, 6.499, 0.106]]}}, "structure_relaxed_by_dft": {"cubic_cell_side_angstrom": 12.915, "positions_angstrom": {"H": [[7.065, 5.718, 10.702], [8.275, 0.194, 4.727], [4.011, 9.721, 6.179], [9.201, 12.277, 8.682], [9.335, 5.304, 11.701], [11.013, 7.336, 0.19], [3.505, 9.547, 8.654], [6.453, 7.208, 5.798], [4.059, 8.784, 4.62], [11.685, 1.314, 12.362], [10.824, 7.469, 3.981], [10.103, 0.921, 7.1], [7.794, 8.483, 2.379], [7.01, 9.631, 5.441], [12.105, 9.584, 2.832], [10.373, 12.728, 1.001], [7.064, 2.127, 11.24], [8.693, 8.072, 7.469], [11.364, 9.843, 0.234], [9.047, 9.964, 8.987], [3.191, 1.763, 3.44], [4.788, 7.758, 6.81], [8.444, 4.604, 5.092], [10.641, 2.138, 5.272], [0.639, 7.232, 3.113], [7.186, 4.228, 12.292], [2.685, 8.003, 2.957], [1.689, 0.845, 4.807], [7.858, 3.862, 9.125], [11.593, 10.076, 6.137], [6.835, 11.534, 10.3], [7.848, 11.265, 3.794], [9.761, 6.585, 6.15], [8.926, 10.944, 1.612], [12.12, 6.194, 6.318], [9.263, 9.961, 5.82], [1.933, 0.966, 2.426], [10.662, 4.353, 5.774], [10.397, 10.941, 10.683], [7.637, 11.76, 6.334], [7.635, 0.808, 9.623], [8.906, 2.499, 4.513], [8.82, 1.828, 0.478], [6.316, 12.264, 8.263], [12.809, 7.772, 4.932], [9.099, 8.863, 11.435], [10.2, 8.976, 1.727], [6.8, 5.067, 1.314], [8.452, 0.366, 2.31], [9.334, 5.956, 9.299], [7.355, 12.828, 0.544], [10.698, 8.487, 8.392], [9.334, 2.244, 9.495], [8.34, 4.959, 7.051]], "Si": [[9.408, 3.084, 1.034], [0.837, 5.993, 2.312], [4.187, 5.679, 4.439], [11.471, 1.39, 4.296], [10.279, 4.182, 12.006], [6.411, 8.64, 2.934], [1.032, 8.514, 5.532], [6.412, 9.915, 12.757], [7.326, 4.155, 7.767], [2.572, 4.605, 3.05], [5.184, 2.263, 0.88], [3.334, 0.407, 11.471], [4.504, 7.267, 12.183], [6.724, 2.109, 6.779], [10.786, 5.597, 6.575], [10.315, 12.495, 7.724], [11.947, 8.587, 9.198], [3.029, 7.711, 4.57], [8.05, 9.188, 8.211], [3.008, 5.488, 12.441], [1.567, 4.579, 6.925], [12.534, 10.983, 3.155], [4.443, 2.265, 6.285], [9.889, 7.648, 1.129], [6.484, 11.019, 3.248], [12.45, 5.096, 11.801], [0.873, 4.044, 4.663], [4.45, 1.538, 9.676], [3.194, 3.568, 0.978], [4.461, 1.502, 4.147], [3.862, 4.49, 6.462], [2.423, 12.611, 1.804], [12.556, 1.931, 9.418], [12.347, 6.319, 9.811], [1.793, 2.019, 12.637], [1.125, 10.787, 4.933], [9.475, 12.241, 2.088], [5.28, 5.115, 8.211], [2.606, 4.613, 10.324], [0.62, 1.771, 5.283], [12.625, 10.371, 12.557], [3.056, 1.243, 7.871], [8.24, 5.52, 3.952], [2.946, 8.904, 11.146], [10.238, 6.374, 3.145], [4.748, 3.783, 10.083], [2.906, 11.102, 3.46], [6.324, 6.785, 4.375], [6.341, 11.852, 1.039], [6.223, 3.187, 11.861], [11.408, 2.602, 2.249], [4.963, 8.592, 1.109], [0.29, 12.038, 1.142], [6.478, 0.756, 8.694], [3.492, 11.162, 10.38], [12.014, 4.714, 3.116], [12.628, 1.326, 0.619], [2.883, 9.289, 1.896], [1.52, 6.031, 8.799], [4.759, 7.383, 8.256], [4.38, 0.108, 0.578], [11.839, 10.674, 10.367], [6.666, 7.041, 11.238], [1.399, 8.795, 12.897], [4.788, 12.038, 4.454], [6.3, 8.537, 9.512], [5.762, 10.539, 10.607], [0.819, 9.067, 7.786], [3.132, 11.824, 8.097], [0.859, 3.271, 10.965], [12.387, 12.453, 8.857], [0.998, 2.359, 7.546], [6.924, 10.495, 6.66], [10.378, 10.93, 5.969], [8.182, 8.307, 12.49], [0.995, 11.35, 7.324], [2.661, 8.177, 8.913], [10.552, 5.221, 8.833], [6.298, 2.356, 2.968], [10.738, 12.119, 4.002], [7.594, 4.185, 2.224], [10.507, 3.091, 9.847], [4.657, 10.995, 6.575], [7.756, 1.584, 4.678], [0.977, 6.476, 0.112]]}}, "run_times": ["melt and quenches on learned NEPs in LAMMPS, and an anneal on PET-MAD-S 1.6, 6 runs (138 to 139 atoms): 3,410 to 5,213 s each on 4 vCPUs (AMD EPYC, Intel Xeon).", "r²SCAN+rVV10 relaxation in VASP, 6 runs (138 to 139 atoms): 374 to 914 s each on 16 vCPUs (AMD EPYC, Intel Xeon).", "r²SCAN response to a field in VASP, 3 runs (138 to 139 atoms): 561 to 1,516 s each on 16 vCPUs (AMD EPYC, Intel Xeon).", "r²SCAN+rVV10 force constants in VASP, 3 runs (138 to 139 atoms): 618 to 719 s each on 16 vCPUs (AMD EPYC).", "r²SCAN+rVV10 elastic constants in VASP, 6 runs (138 to 139 atoms): 786 to 1,465 s each on 16 vCPUs (AMD EPYC, Intel Xeon).", "HSE06 levels in VASP, 4 runs (138 to 139 atoms): 72 to 414 s each on 16 vCPUs (AMD EPYC, Intel Xeon).", "r²SCAN optical spectrum in VASP, 4 runs (138 to 139 atoms): 305 to 407 s each on 16 vCPUs (AMD EPYC, Intel Xeon).", "r²SCAN response to a field in VASP, with no result: 60 s on 16 vCPUs (AMD EPYC)."]}